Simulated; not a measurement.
{"formula": "B6P", "space_group": "R-3m", "property": "relaxed structure and ground state", "method": {"name": "LAK", "program": "VASP 6.6.1", "in_general": "The crystal is relaxed with density functional theory in VASP, a plane-wave PAW code, using LAK, a meta-GGA functional, with spin. DFT starts from a learned potential's guess (PET-MAD or PET-OMat) where that lies near the starting structure, and from the starting structure too where the guess goes far. A few collinear magnetic orders are tried wherever a moment survives, and the relaxation keeps the starting symmetry unless such an order lowers it. All this is at 0 K, for perfectly ordered crystals, without zero-point energy, spin–orbit coupling, a Hubbard U or long-range dispersion forces. VASP gives the energies, forces and stresses, and our own optimiser moves the atoms and the cell, with the stress corrected for the finite cutoff."}, "structure": {"cell": {"a": 5.995, "c": 11.891}, "sites": [["B", "18h", 0.1047, 0.8953, 0.383], ["B", "18h", 0.1556, 0.8444, 0.5285], ["P", "6c", 0, 0, 0.0946]], "relaxed_in": "LAK", "starting_structure": "a calculated one from the Materials Project", "before_relaxation": {"space_group": "R-3m", "cell": {"a": 5.979, "c": 11.828}, "sites": [["B", "18h", 0.1046, 0.8954, 0.3826], ["B", "18h", 0.1556, 0.8444, 0.5285], ["P", "6c", 0, 0, 0.0947]]}}, "values": {"volume_Å3_per_atom": 8.81, "density_g_per_cm3": 2.58, "formation_energy_eV_per_atom": -0.346, "band_gap_eV": 2.91, "least_direct_gap_eV": 3.02, "magnetic_order": "none"}, "notes_on_the_results": {"notes": ["Relaxed B₆P: space group R-3m, 14 atoms in the primitive cell, 8.81 Å³ per atom, 2.58 g/cm³", "Neighbours: B1 has 6 B at 1.75 to 1.88 Å. B2 has 5 B (2 at 1.75, 2 at 1.77 and 1 at 1.81 Å) and 1 P at 1.92 Å. P has 3 B at 1.92 Å and 1 P at 2.25 Å.", "Formation energy: −0.346 eV per atom, from α-rhombohedral B (space group R-3m) and black P (space group Cmce; measured enthalpies usually start from red P or else from white P, which lies higher).", "Magnetism: no moments survive from a start with parallel spins.", "Band gap (LAK): 2.91 eV, indirect, from the zone-boundary point k = (0, 0, 1.5) to the zone-boundary point k = (0.5, 0, 0.5). The least direct gap is 3.02 eV, at the zone-boundary point k = (0.5, 0, 0.5). Here k is in the reciprocal axes of the conventional cell."]}, "run_times": {"this_calculation": ["VASP, LAK single point, 2 runs (14 atoms): 62 s (50 k-points, spin-polarised, light settings) and 63 s (175 k-points) on 4 vCPUs (AMD EPYC).", "The learned potential PET-OMat, finite-difference Hessian to precondition DFT's relaxation (14 atoms): 13 s on 4 vCPUs (AMD EPYC).", "VASP, LAK relaxation (14 atoms, 50 k-points, 4 steps): 1.9 min on 4 vCPUs (AMD EPYC).", "VASP, LAK single point with band energies (14 atoms, 80 k-points, bands at 106 k-points): 3.1 min on 4 vCPUs (AMD EPYC).", "Together these used 29 vCPU-minutes."]}}